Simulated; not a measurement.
{"formula": "LaMnSi2", "space_group": "Cmcm", "property": "orbital make-up of the electronic states", "method": {"name": "r²SCAN, with Löwdin's projections of the states", "program": "our DFT code", "known_error": "In our tests on 61 crystals, our DFT code and VASP agreed within 0.05 eV on a centre and 1 point on a share nine times in ten, but another choice of orbitals often changes a share by 10 to 60% of itself, and typically moves a centre by 0.1 eV, or by 0.3 for an early metal's d and 0.7 for a metal's p."}, "notes": ["Our DFT code projects the states on free atoms' orbitals, made orthogonal by Löwdin's method, and our own script averages over energy, so counts and shares are approximate.", "A shell's centre is the mean energy of the middle 80% of its filled states, over all its element's atoms, and its marks are the means around their 10% and 90% points. Its count includes its share of the bonds, so a formally empty shell has one too.", "Energies are from the Fermi level, and states are counted down to −12 eV, or −17 for La 5d and Si 3p. A shell may have gaps between its marks, so its centre is a mean and needn't be a level. Weight in a distant band can pull a mark far out, and the centre too.", "Densities of states are of both spins, and are converged to about 5%, except beside narrow peaks and in dips. Those at the Fermi level are averaged over about 0.1 eV, so beside a steep edge they take in its tail.", "The rest of the states lies in shells that aren't named, such as most elements' outer s, or in no orbital, as between the atoms. Most metals' empty p shells aren't projected on, so their neighbours' counts and shares take in part of that weight.", "The d shell of La is wide enough to take in part of the neighbours' states, so its weight in the filled states and at the Fermi level can be too high.", "The f shell of La is empty in the free atom, so its count is mixed in from other states, and its weight in the filled states and at the Fermi level depends much on the projection.", "The remaining notes are on the crystal's structure and ground state.", "r²SCAN can give a metal moments that are too large, or that the real one lacks, and can choose the wrong order."], "structure": {"cell": {"a": 4.267, "b": 17.693, "c": 4.159}, "sites": [["La", "4c", 0, 0.0995, 0.25], ["Mn", "4c", 0, 0.7508, 0.25], ["Si", "4c", 0, 0.3272, 0.25], ["Si", "4c", 0, 0.4668, 0.25]], "relaxed_in": "r²SCAN", "starting_structure": "a measured one from the Crystallography Open Database"}, "values": {"filled_shells": {"La 5d": {"electrons_per_atom": 2.3, "centre_eV": -2.8, "lower_mark_eV": -8.2, "upper_mark_eV": -0.6}, "La 4f": {"electrons_per_atom": 0.2, "centre_eV": -1.75, "lower_mark_eV": -5.5, "upper_mark_eV": -0.2}, "Mn 3d": {"electrons_per_atom": 5.6, "centre_eV": -3.13, "lower_mark_eV": -4.4, "upper_mark_eV": -1.1}, "Si 3p": {"electrons_per_atom": 3.0, "centre_eV": -3.37, "lower_mark_eV": -6.9, "upper_mark_eV": -1.3}}, "states_at_the_fermi_level_per_eV_per_atom": 0.38, "mean_states_per_eV_per_atom_in_ranges_from_the_fermi_level": {"−1.5 to 0 eV": 0.41, "−0.3 to 0 eV": 0.41, "0 to 0.3 eV": 0.52, "0 to 1.5 eV": 0.73}, "shares_at_the_fermi_level_percent": {"Mn 3d": 35, "La 5d": 23, "Si 3p": 20, "La 4f": 6, "the rest": 16}, "states_at_the_fermi_level_per_eV_per_atom_of_its_element": {"La 5d": 0.35, "La 4f": 0.09, "Mn 3d": 0.53, "Si 3p": 0.15}}, "ground_state": {"method": "r²SCAN", "program": "our DFT code", "energy_above_hull_meV_per_atom": 0, "magnetic_order": "antiferromagnetic"}, "notes_on_the_results": {"notes": ["Within 1.5 eV of the Fermi level the density of states, per eV and atom and averaged over about 0.1 eV, is highest (1.14) at +1.45 eV. Within 1.5 eV of the Fermi level it is lowest (0.30) at −0.85 eV."]}, "run_times": {"this_property": ["Our DFT code, r²SCAN single point with density of states (16 atoms, 216 k-points, 960-point k-mesh for the density of states, spin-polarised): 1.7 min on 16 vCPUs (Intel Xeon)."]}}